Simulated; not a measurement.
{"formula": "CrTaS4", "space_group": "P2/m", "property": "magnetocrystalline anisotropy and orbital moments", "method": {"name": "r²SCAN with spin–orbit coupling, in the projected form, by second variation, summed by tetrahedra", "program": "dft", "known_error": "On 20 ferromagnetic metals in our tests, given their measured structures and orders, it had the measured easy direction for 16 and the anisotropy constant within a factor of two for 10, but another order can reverse its sign. r²SCAN has no unique form for spins that can tilt. On 60 random magnets with small cells, in the DFT code but with smearing, older PAW data and coarser k-meshes, the spin–orbit part in its multicollinear form, which we trust less, differed from the projected form's by a median of 21%, and had the other sign for 6. In the projected form, second variation came within 10% of self-consistent runs for 56 of the 58 of those that had both."}, "notes": ["These values belong to the calculated collinear order, which may well not be the real one, and another order would have others.", "With so heavy an element, second variation can be a third off a self-consistent result.", "The anisotropy is for 0 K, and includes the dipolar energy. We haven't tested the orbital moments against measurements.", "The remaining notes are on the crystal's structure and ground state.", "r²SCAN+rVV10 can give a metal moments that are too large, or that the real one lacks, and can choose the wrong order."], "caution": "The crystal's structure or ground state is in some doubt; see the notes after the results.", "structure": {"cell": {"a": 5.83, "b": 3.44, "c": 6.241, "beta": 107.82}, "sites": [["Cr", "1a", 0, 0, 0], ["Ta", "1e", 0.5, 0.5, 0], ["S", "2m", 0.2507, 0, 0.7572], ["S", "2n", 0.2375, 0.5, 0.2344]], "relaxed_in": "r²SCAN+rVV10", "starting_structure": "a calculated one from the Alexandria database"}, "values": {"anisotropy_constant_MJ_per_m3": 0.094, "anisotropy_energy_meV_per_magnetic_atom": 0.07, "easy_axis": "[1 0 0.48]", "hard_axis": "[−0.27 0 1]", "direction_is_clear_of_the_k_point_error": true, "orbital_moments_μB": {"spins along [1 0 0.48]": {"Cr": -0.013}, "spins along b": {"Cr": -0.014}}}, "ground_state": {"method": "r²SCAN+rVV10", "program": "dft", "energy_above_hull_meV_per_atom": 12, "magnetic_order": "antiferromagnetic"}, "notes_on_the_results": {"notes": ["In the calculated order, spins are parallel out to 3.44 Å, and opposed in all of the Cr–Cr pairs at 5.83 Å and in all at 6.24 Å. The real crystal's pattern can be another.", "Spin–orbit coupling is added to the collinear state by second variation. In r²SCAN the spin moments within atomic spheres are Cr ±2.63 μB.", "The easiest direction is [1 0 0.48]. Spins along b cost 0.070 meV per magnetic atom more, and along [−0.27 0 1], the hardest, 0.096. The barrier between the first two is K = 0.094 MJ/m³, to within about 0.003 from the k-points and how they are summed.", "In meV per magnetic atom, the energy along b less that along [1 0 0.48] is made of +0.107 from spin–orbit coupling in second variation with smearing, −0.003 from removing the smearing and −0.034 from the dipolar fields between the atoms (without a sample's shape). Half the change in each element's spin–orbit energy is Cr +0.012, Ta +0.086, S +0.010. That splits what two elements cause together equally between them, and would add up to the first part if second order were exact.", "Orbital moments are means over a site's atoms, projected on orthogonalised (Löwdin) atomic orbitals, in second variation, and positive where parallel to the atom's spin.", "The dipolar part is summed over the spin density of the run without spin–orbit coupling. It leaves out each atom's field on itself, taking an atom to be all the points that lie nearest to it.", "In its projected form, r²SCAN sees the spin density only along the direction that is being tested, so a tilt of the spins away from that direction has no exchange field.", "The finest k-mesh has 1,440 points. The directions' energies are summed on it by tetrahedra, which have no smearing but converge more slowly with the k-mesh. The density, the spin and orbital moments and the elements' shares have a Gaussian smearing of 0.1 eV. The PAW data and the cutoff, of 528 eV, are the defaults of the DFT code.", "The remaining notes are on the crystal's structure and ground state.", "The crystal lies 12 meV per atom above another structure of this formula, one built by analogy in space group C2.", "The ground state's bands, in r²SCAN+rVV10, touch or overlap only slightly, and that functional can close a real gap."]}, "run_times": {"this_property": ["r²SCAN single point (12 atoms, 180 k-points, spin-polarised): 93 s on 4 vCPUs (Intel Xeon).", "NumPy and SciPy, dipolar sum over the spin density: 15 s on 4 vCPUs (Intel Xeon).", "r²SCAN single point with force-theorem magnetic anisotropy, continued from the converged state (12 atoms, 180 k-points, 1,440-point k-mesh for the non-self-consistent bands, spin-polarised): 12 min on 4 vCPUs (Intel Xeon).", "Together these used 54 vCPU-minutes."]}}